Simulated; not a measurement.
{"formula": "Zr4C2BiP", "space_group": "P-6m2", "property": "Bader charges", "method": {"name": "r²SCAN, with Bader's analysis of the density", "program": "our DFT code", "known_error": "In our tests on over 100 crystals, our DFT code's and VASP's mean charges of an element differed by 0.01 e in the median, and by about 0.3 e at most, in perchlorates, where our DFT code's match a calculation with all the electrons."}, "notes": ["Sites are numbered by element in the order of the structure's list, and are given only where an element's atoms differ by 0.05 e or more.", "A Bader charge is not an oxidation state: in a salt it's usually smaller, and in an alloy it also counts how the atoms share the space.", "Our own script averages the atoms' charges, and gives any maximum of the density on a bond between two like atoms of a non-metal or metalloid to those atoms.", "Electrons between the atoms, as in an electride, count as an atom's unless the density has a maximum there.", "The values leave out spin–orbit coupling."], "structure": {"cell": {"a": 3.456, "c": 13.381}, "sites": [["Zr", "2g", 0, 0, 0.3674], ["Zr", "2h", "1/3", "2/3", 0.1819], ["C", "2i", "2/3", "1/3", 0.2709], ["Bi", "1a", 0, 0, 0], ["P", "1d", "1/3", "2/3", 0.5]], "relaxed_in": "r²SCAN", "starting_structure": "a calculated one from the Open Quantum Materials Database"}, "values": {"mean_charges_e": {"Zr": 1.72, "C": -2.19, "Bi": -0.92, "P": -1.58}, "charges_of_unlike_sites_e": {"Zr1": 1.83, "Zr2": 1.61}, "mean_basin_volumes_Å3": {"Zr": 13.5, "C": 15.6, "Bi": 30.8, "P": 22.3}}, "ground_state": {"method": "r²SCAN", "program": "our DFT code", "energy_above_hull_meV_per_atom": 58, "magnetic_order": "none"}, "run_times": {"this_property": ["Our DFT code, r²SCAN single point with Bader charges (8 atoms, 784 k-points): 24 s on 4 vCPUs (AMD EPYC)."]}}